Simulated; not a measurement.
{"formula": "Ba2(BO3)Br", "space_group": "P-3m1", "property": "doping limits", "method": {"name": "r²SCAN supercells of the charged native defects, at one k-point, corrected for their size, and set against HSE06's band edges", "program": "VASP 6.6.1, with our DFT code for the band edges and the permittivity, and pydefect 0.10.1 for the correction", "known_error": "Where two crystals' limits differed by 0.75 eV or more, the one with the lower value had reached the higher measured carrier density in 26 of 26 p-type pairs, mostly against three oxides, and 36 of 47 n-type ones, and in wide gaps the limits can be too hopeful by 0.7 eV or more."}, "notes": ["The limits are from vacancies of Ba, B, O and Br; the vacancy of a whole BO₃ ion; interstitial Ba, B, O and Br; the antisites O on Ba, O on B, Br on O, Br on Ba, Br on B, Ba on O, Ba on Br, B on O, B on Br and O on Br. Net charges are in brackets, with any spin. With its electrons paired, each is taken at its usual charges, or, if it has none, at growing charges of both signs, up to one that is too great for it, and beyond 4 only as far as its ions' full charges lead. Unpaired electrons are tried where one of those states has a level for them. A listed state needn't be the defect's stable one anywhere in the gap, and at a high charge may include carriers that the host traps beside it. No molecular ion was calculated as an interstitial. The supercell has 56 atoms, and its images lie 11.1 Å apart. There, at one mean-value k-point, away from Γ, VASP relaxed 141 defect structures with PBEsol, and then, with r²SCAN, each defect's best at each charge that it held. A relaxation stops, often at its first step in the second functional, once it is predicted to gain under 4 meV more in the first or 8 meV in the second, and that gain is counted. One that runs out of steps may have up to 50 meV left. The size correction (after Kumagai and Oba) uses a static permittivity of 7.5 to 9.5 by axis.", "A limit is the Fermi level at which the first of these native defects costs nothing, and says nothing of whether a dopant dissolves or is shallow. The growth may be as rich in Br as the element is at 0 K, and isn't limited by the hot gas.", "The remaining notes are on the crystal's structure and ground state.", "The gap in r²SCAN is typically 20 to 30% too narrow, by our tests."], "caution": "Some of these results are doubtful; see the notes after them.", "values": {"host_band_gap_eV": 4.89, "p_type_limit_above_valence_band_eV": 0.19, "n_type_limit_below_conduction_band_eV": 0.14, "growth_for_these_limits": "the best for each doping", "are_only_lower_bounds": true}, "structure": {"cell": {"a": 5.527, "c": 11.089}, "sites": [["Ba", "2d", "1/3", "2/3", 0.0733], ["Ba", "2d", "1/3", "2/3", 0.7019], ["B", "2c", 0, 0, 0.1322], ["O", "6i", 0.1449, 0.8551, 0.8681], ["Br", "2d", "1/3", "2/3", 0.3874]], "relaxed_in": "r²SCAN", "starting_structure": "a calculated one from the Open Quantum Materials Database"}, "ground_state": {"method": "r²SCAN", "program": "our DFT code", "energy_above_hull_meV_per_atom": 0, "magnetic_order": "none"}, "notes_on_the_results": {"notes": ["Aligned by the mean electrostatic potential, HSE06's valence-band top lies 0.78 eV below r²SCAN's, and its conduction-band bottom 0.21 eV above r²SCAN's, whose gap is 3.89 eV with the supercell's settings. The chemical potentials are bounded by the crystal's competing phases, calculated in our DFT code with r²SCAN at 0 K, and by O₂ at 1000 K and 1 bar, with free energies from CODATA and the NIST-JANAF tables. Any lower form of its own formula is ignored.", "p-type limit: 0.19 eV, counted from the valence-band top into the gap. With the Fermi level there, the O vacancy (2+) costs nothing. This is in the growth that favours p-type doping most, with chemical potentials, counted from the elements at 0 K, of −5.64 eV for Ba, −5.16 eV for B, −1.10 eV for O and −1.02 eV for Br, in equilibrium with O₂ gas at 1000 K and 1 bar, solid Ba₃(BO₃)Br₃ from the Materials Project and solid Ba₂B₅O₉Br from the Materials Project.", "In that growth, with the Fermi level at the valence-band top, the formation energies, in the order in which the donors would pin it, are −0.39 eV for the O vacancy (2+), −0.40 eV for the BO₃ vacancy (3+), 0.21 eV for Ba on O (4+), 0.13 eV for the Br vacancy (+), 0.38 eV for interstitial Ba (2+), 1.99 eV for the BO₃ vacancy (2+, spin 1/2), 3.21 eV for Ba on O (3+, spin 1/2), 2.45 eV for Br on B (2+), 1.60 eV for Br on O (+), 3.49 eV for Ba on Br (2+, spin 1/2), 1.75 eV for interstitial Br (+), 5.55 eV for B on O (3+), 2.28 eV for the O vacancy (+, spin 1/2), 5.47 eV for Ba on O (2+), 7.20 eV for B on O (2+, spin 1/2), 3.72 eV for interstitial Ba (+, spin 1/2), 3.94 eV for Br on B (+, spin 1/2), 3.99 eV for O on B (+), 4.18 eV for Br on Ba (+), 9.32 eV for B on Br (2+), 6.78 eV for Ba on Br (+), 9.02 eV for Ba on O (+, spin 1/2), 9.95 eV for B on O (+) and 10.50 eV for B on Br (+, spin 1/2). For interstitial B (3+) and Ba on Br (3+) there is only a rough estimate from PBEsol, by which each would pin the Fermi level later. Around the O vacancy (2+), its nearest B (at first 1.39 Å away) moves about 0.4 Å outwards.", "n-type limit: 0.14 eV, counted from the conduction-band bottom into the gap. With the Fermi level there, the Br vacancy (−) and interstitial Br (−) cost nothing. This is in the growth that favours n-type doping most, with chemical potentials, counted from the elements at 0 K, of −0.30 eV for Ba, −0.54 eV for B, −5.24 eV for O and −3.90 eV for Br, in equilibrium with solid BaB₆ from the Materials Project and solid Ba₂OBr₂ from the Materials Project.", "In that growth, with the Fermi level at the conduction-band bottom, the formation energies, in the order in which the acceptors would pin it, are −0.14 eV for the Br vacancy (−), −0.14 eV for interstitial Br (−), 0.01 eV for O on Br (2−, spin 1/2), 0.07 eV for O on Br (−), 0.19 eV for the Ba vacancy (2−), 0.22 eV for the Br vacancy (2−, spin 1/2), 0.60 eV for interstitial O (2−), 2.26 eV for O on Ba (4−), 2.40 eV for Br on Ba (3−), 3.42 eV for B on Br (4−), 2.60 eV for B on Br (3−, spin 1/2), 3.72 eV for Br on B (4−), 3.23 eV for the B vacancy (3−), 2.23 eV for B on Br (2−, spin 1), 2.36 eV for Ba on Br (2−, spin 3/2), 4.87 eV for Ba on Br (4−, spin 1/2), 3.90 eV for Ba on Br (3−, spin 1), 4.18 eV for B on O (3−), 4.31 eV for O on Ba (3−, spin 1/2), 3.30 eV for B on O (2−, spin 1/2), 5.14 eV for Br on B (3−, spin 1/2), 2.08 eV for Ba on Br (−, spin 1), 4.88 eV for the B vacancy (2−, spin 1/2), 5.01 eV for Br on Ba (2−, spin 1/2), 2.70 eV for B on Br (−, spin 1/2), 8.28 eV for O on B (3−), 3.25 eV for interstitial O (−, spin 1/2), 6.58 eV for O on Ba (2−), 7.01 eV for Br on B (2−, spin 1), 3.74 eV for B on O (−), 9.85 eV for O on B (2−, spin 1/2), 7.90 eV for Br on Ba (−), 9.89 eV for O on Ba (−, spin 1/2), 10.82 eV for Br on B (−, spin 1/2) and 11.92 eV for O on B (−). Where a defect costs more at a greater charge, by these energies it never takes that charge with the Fermi level in the gap. For a lower form of O on Ba (4−), a lower form of O on B (3−), a lower form of Br on Ba (3−), Ba on O (2−) and Ba on O (4−) there is only a rough estimate from PBEsol, by which each would pin the Fermi level later. Around the Br vacancy (−), its 5 nearest Ba (at first 3.34 to 3.49 Å away) move about 0.1 Å inwards, its 6 nearest O (at first 3.96 Å away) move about 0.05 Å outwards, and its 3 nearest Br (at first 4.05 Å away) move about 0.05 Å outwards.", "HSE06 often falls short in a gap this wide. DD-RSH-CAM, a hybrid whose exact exchange follows the crystal's screening in r²SCAN, puts the band edges 6.9 eV apart, by our DFT code and without spin–orbit coupling. In oxides that is often 0.5 eV or more too wide. With its edges in place of HSE06's, the same defects would give a p-type limit of 1.63 eV. In our tests on four oxides and nitrides, published n-type limits lay within about 0.2 eV of DD-RSH-CAM's, and three p-type ones between the two hybrids'.", "O on Ba (2+), O on Ba (+), O on B (3+), O on B (2+), Br on Ba (3+), Br on Ba (2+), Br on B (4+), Br on B (3+), B on O (5+), B on O (4+), B on Br (4+) and B on Br (3+) are left out, since each doesn't hold that charge here, and takes electrons from the valence band or from distant atoms. O on B (5−) and O on B (4−) are left out, since each doesn't hold that charge here, and gives electrons to the conduction band or to distant atoms. Whether a defect holds a charge was tested only in PBEsol or r²SCAN, so a state that is left out might be held with the Fermi level between r²SCAN's band edge and HSE06's. Both limits lie beyond r²SCAN's own band edges, so such a state could pin the Fermi level sooner. One of the runs for O on Ba (4−) gave no usable energy, so a cheaper form may have been missed. A hole or an electron in a wide orbital that is made of a band's own states is taken to move with that band's edge from r²SCAN to HSE06. The formation energies above include that change, which is 0.21 eV for the Br vacancy (2−, spin 1/2), 0.21 eV for Ba on Br (3−, spin 1), 0.21 eV for Ba on Br (2−, spin 3/2) and 0.21 eV for Ba on Br (4−, spin 1/2).", "A self-trapped hole in the perfect crystal, which isn't counted here, costs nothing with the Fermi level 0.50 eV above the valence-band top, so by this method it pins the Fermi level there first."]}, "run_times": {"this_property": ["Our DFT code, r²SCAN single point (14 atoms, 36 k-points): 6 s on 4 vCPUs (Intel Xeon).", "Our DFT code, HSE06 single point with band energies (14 atoms, 36 k-points, bands at 1 k-point): 27 s on 16 vCPUs (Intel Xeon).", "Our DFT code, r²SCAN single point with band energies (14 atoms, 81 k-points, bands at 4 k-points): 6 s on 4 vCPUs (Intel Xeon).", "Our DFT code, r²SCAN DFPT Γ-point phonons, permittivity and Born charges with their ground state (14 atoms, 36 k-points, further k-points of its own for the field's response): 22 s on 16 vCPUs (AMD EPYC).", "pydefect, finite-size charge corrections, 208 runs: 1 to 5 s each on 4 vCPUs, summing to 7.8 min.", "Our DFT code, r²SCAN DFPT permittivity and Born charges with their ground state (14 atoms, 36 k-points, further k-points of its own for the field's response): 12 s on 16 vCPUs (AMD EPYC).", "Our DFT code, RPA@r²SCAN dielectric matrix at one q-point with its ground state (14 atoms, 4 k-points, 1,224 empty bands, 150 eV screening cutoff): 26 s on 16 vCPUs (Intel Xeon).", "Our DFT code, DD-RSH-CAM single point (14 atoms, 36 k-points): 50 s on 16 vCPUs (Intel Xeon).", "Our DFT code, DD-RSH-CAM's screened stand-in single point with band energies (14 atoms, 36 k-points, bands at 1 k-point): 41 s on 16 vCPUs (Intel Xeon).", "Its runs, timed or not, include those on the perfect crystal, and any on an element, but not those behind its hull of competing phases."]}}